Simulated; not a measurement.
{"formula": "Fr2LiAlP2", "space_group": "Ibam", "property": "refractive index and optical absorption", "method": {"name": "r²SCAN+rVV10 by independent particles, moved to HSE06's gap, without excitons, local fields, phonons or spin–orbit coupling", "program": "dft", "known_error": "In our tests on 54 crystals with direct gaps over 1.2 eV, it missed the refractive index measured below the gap by 3% on average, while Abbe numbers were about a quarter too high, and absorption near the edge was often only half the measured."}, "notes": ["Local fields would lower the index and the absorption most for light polarised perpendicular to its layers. In our tests on four layered semiconductors, that index less the one within the layers was 0.2 to 0.6 too high, so a large birefringence may be half the real one, and a small one many times too small or of the wrong sign.", "The onsets share the error of HSE06's gap. In our tests on 150 semiconductors to which it gave 1 to 4 eV, HSE06 missed the measured gap by 0.3 eV on average, and was up to about 1 eV too narrow in ionic ones.", "The remaining notes are on the crystal's structure and ground state.", "Nearly all the compounds of Fr from which the hull is built are copies of like elements' compounds, so a missing competing phase is likelier than usual.", "The gap in r²SCAN+rVV10 is typically 20 to 30% too narrow, by our tests."], "caution": "Some of these results are doubtful; see the notes after them.", "values": {"refractive_index_at_long_wavelengths": 2.6, "electronic_permittivity": 6.79, "refractive_index_at_589_nm": 2.99, "refractive_index_at_589_nm_by_polarisation": {"along a": 3.03, "along b": 2.89, "along c": 3.06}, "birefringence_at_long_wavelengths": 0.082, "birefringence_at_589_nm": 0.171, "abbe_number": null, "onset_of_direct_absorption_at_1_per_μm_eV": 2.23, "onset_above_band_gap_eV": 0.21, "onset_of_direct_absorption_at_10_per_μm_eV": 2.66, "direct_absorption_at_589_nm_per_μm": 0, "efficiency_of_an_ideal_solar_cell_0.5_μm_thick_by_direct_absorption_percent": 15.7}, "structure": {"cell": {"a": 6.263, "b": 17.521, "c": 6.166}, "sites": [["Fr", "8j", 0.2285, 0.1709, 0], ["Li", "4a", 0, 0, 0.25], ["Al", "4b", 0.5, 0, 0.25], ["P", "8j", 0.2192, 0.4276, 0]], "relaxed_in": "r²SCAN+rVV10", "starting_structure": "a guess, made by putting other elements into another crystal's structure, with its cell estimated from like compounds, by learned potentials and a fit to DFT's volumes"}, "ground_state": {"method": "r²SCAN+rVV10", "program": "dft", "energy_above_hull_meV_per_atom": 0, "magnetic_order": "none"}, "notes_on_the_results": {"notes": ["Every transition is moved up by 0.21 eV, which makes the least direct gap 2.17 eV, as in HSE06. The band gap in HSE06 is 2.01 eV, and without phonons nothing is absorbed between the two.", "The transition across r²SCAN+rVV10's least direct gap, at Γ, is allowed: its Kane energy 2|p|²/m is 4.97 eV, as a mean over polarisations (7.2 along a, 0.00 along b and 7.7 along c). That is summed over the 2 transitions within about 0.03 eV of the lowest.", "Some polarisation reaches 1 per μm at 2.19 eV, and at 2.47 eV all of them do, a spread of 0.28 eV. By axis, it is first reached at 2.19 eV along a, 2.47 eV along b and 2.21 eV along c.", "Up to 9 eV, the mean ε₂, smoothed by 0.1 eV, has a peak of 11 at 4.9 eV.", "The mean index rises by 0.4579 from 656 to 486 nm, for an Abbe number of 4.4, which doesn't count, since the crystal absorbs at or near those wavelengths.", "Sunlight (AM1.5G) offers 14.3 mA/cm² above the band gap of 2.01 eV, of which a film 500 nm thick on a mirror, with no reflection at its front, absorbs 10.0 by direct transitions. With only the radiative loss of a perfect absorber with that gap, a film's efficiency would be 15.7%.", "Spin–orbit coupling, which is left out, narrows the least direct gap by 0.07 eV, and may move the onsets by as much. The absorption at 589 nm could then be much stronger."]}, "run_times": {"this_property": ["HSE06 single point with band energies (12 atoms, 32 k-points, bands at 8 k-points): 22 s on 16 vCPUs (Intel Xeon).", "r²SCAN+rVV10 single point with independent-particle optics, 2 runs (12 atoms, 64 k-points): 47 s (1 k-point for the optics, 23 empty bands) and 5.0 min (61 empty bands, k·p interpolation between the k-points) on 4 vCPUs (Intel Xeon).", "Together these used 29 vCPU-minutes."]}}